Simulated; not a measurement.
{"formula": "Cs6Au2O", "space_group": "P2_1/c", "property": "electric field gradients and quadrupole couplings", "method": {"name": "r²SCAN", "program": "dft", "known_error": "In our tests on 74 crystals, none a known magnet or with a U, 83 quadrupole couplings lay typically 10% from the measured ones, but small ones can be far off, and in four salts with nearly degenerate d orbitals Fe's Mössbauer splittings were mostly 1.6 to 3 times too large."}, "notes": ["Spin–orbit coupling is left out, which can move the gradients at and beside Au. In our tests it moved some heavy elements' by next to nothing, and Bi's in Bi₂Se₃ by over half.", "The gradients are those of the magnetic state, whose order, uneven filling of the orbitals or slight distortion can give a site a gradient or an asymmetry that the structure's symmetry forbids."], "caution": "Some of these results are doubtful; see the notes after them.", "structure": {"cell": {"a": 8.317, "b": 9.371, "c": 13.923, "beta": 124.64}, "sites": [["Cs", "4e", 0.1212, 0.0359, 0.2342], ["Cs", "4e", 0.2017, 0.7212, 0.0586], ["Cs", "4e", 0.3384, 0.148, 0.0507], ["Au", "4e", 0.2882, 0.1022, 0.7495], ["O", "2a", 0, 0, 0]], "relaxed_in": "r²SCAN", "starting_structure": "a calculated one from the Alexandria database"}, "values": {"sites": null}, "ground_state": {"method": "r²SCAN", "program": "dft", "energy_above_hull_meV_per_atom": 29, "magnetic_order": "ferromagnetic", "kind_of_order_is_decided_in_this_method": false}, "notes_on_the_results": {"notes": ["The gradients are for atoms at rest. Vzz is the tensor's principal value of largest size, in 10²¹ V/m², and η its asymmetry. C_Q is the size of eQVzz/h, for ¹⁹⁷Au, which has spin 3/2 and Q = +547 mb (Stone, IAEA, INDC(NDS)-0833, 2021). A site's number counts its element's sites in the structure's order. None is given as a value, since a gradient at Au didn't settle.", "The gradient at Au didn't settle, since its Vzz of about +4.23 changes by 1.91 on a coarser mesh of k-points.", "Vzz at other sites: Cs1 −12.1, Cs2 −13.0, Cs3 −11.9, O +1.05.", "At another element's site that isn't called unsure, a coarser mesh of k-points may change the gradient by up to a quarter, or by 0.04 × 10²¹ V/m² where it is small.", "The remaining notes are on the crystal's structure and ground state.", "The magnetic order is undecided, since a rougher run with opposed spins, which are slight within the atomic spheres, ended near or below parallel spins and wasn't followed up. DFT often gives a metal weak moments that the real one lacks, so this one's may not be real."]}, "run_times": {"this_property": ["r²SCAN single point with electric field gradients (18 atoms, 240 k-points, spin-polarised, 800 eV cutoff): 25 min on 16 vCPUs (Intel Xeon).", "r²SCAN single point with electric field gradients (18 atoms, 120 k-points, spin-polarised, 800 eV cutoff): 40 min on 32 vCPUs (Intel Xeon).", "Together these used 28 vCPU-hours."]}}